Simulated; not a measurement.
{"formula": "BaCe2NiS5", "space_group": "I4/mcm", "property": "relaxed structure and formation energy", "method": {"name": "r²SCAN", "program": "dft", "known_error": "On compounds other than oxides and halides in our tests, it missed measured formation enthalpies by 0.06 eV per atom and volumes by 1.6% on average. Its competing phases and elements may have used any of our builds. Put on one zero, their energies agreed within 0.13 meV per atom in nine of ten, but about one magnetic run in fifty ended in another state."}, "notes": ["A learned potential took the relaxation's first steps, and DFT finished it. No distortion of lower symmetry was looked for, except any that an order of spins or orbitals brings, so the crystal may be unstable against one.", "The hull is built from a list of measured and predicted phases of these elements, in the same method. Most of those were relaxed by a learned potential and then loosely by DFT, which in a few left the potential's cell as it was.", "In our tests the cohesive energies of 22 transition metals missed by 0.4 eV per atom on average, and a compound carries its elements' errors in proportion.", "A label such as S1 counts that element's sites, in the structure's order.", "Our list of phases has no other structure of this formula, so none was compared.", "r²SCAN leaves the 4f electron of trivalent Ce at the Fermi level, which can make an insulator a metal. A partly filled 4f shell has several states in r²SCAN, and a calculation can end in one that is up to 0.1 eV per atom above the lowest.", "Its gap is called direct or indirect in the zone of the magnetic cell, which is twice as large as the crystal's primitive cell and folds its bands.", "Beside the open 4f shell of trivalent Ce, Eu or Yb, the gap in r²SCAN usually opens at the 4f levels, and was 4 to 8 times too narrow in our tests on five oxides.", "r²SCAN can choose the wrong magnetic order, or give one to a crystal that really has none.", "The moment on Ce is the spin alone, without the orbital moment, which opposes the spin and is usually larger."], "values": {"formation_energy_eV_per_atom": -2.009, "energy_above_hull_meV_per_atom": 9, "cohesive_energy_eV_per_atom": 5.28, "band_gap_eV": 0.16, "gap_is_direct": false, "least_direct_gap_eV": 0.17, "density_g_per_cm3": 5.07, "volume_Å3_per_atom": 23.16, "magnetic_order": "antiferromagnetic", "kind_of_order_is_decided_in_this_method": true, "net_moment_μB_per_formula_unit": 0.0, "dimensions_of_bonding": 3, "is_polar": false, "nearest_neighbours_Å": {"Ni–S": 2.24, "Ce–S": 2.81, "Ba–S": 3.38}, "neighbours": {"Ba": "10 S at 3.38 Å", "Ce": "8 S (2 at 2.81, 2 at 2.94 and 4 at 3.04 Å) and 1 Ce at 3.61 Å", "Ni": "4 S at 2.24 Å [NiS₄ tetrahedron, angles 92 to 119°]", "S1": "4 Ce at 2.94 Å and 2 Ba at 3.38 Å", "S2": "1 Ni at 2.24 Å, 3 Ce (1 at 2.81 and 2 at 3.04 Å) and 2 Ba at 3.38 Å"}, "shortest_distances_of_other_pairs_Å": {"Ce–Ni": 3.83, "Ba–Ni": 3.93}, "lowest_mixture_of_other_formulas": [{"formula": "BaCe2S4", "space_group": "Pnma", "share_of_atoms": 0.778, "formation_energy_eV_per_atom": -2.456, "structure_is_by_analogy": true}, {"formula": "NiS", "space_group": "P6_3/mmc", "share_of_atoms": 0.222, "formation_energy_eV_per_atom": -0.486}], "energy_above_that_mixture_meV_per_atom": 9}, "structure": {"cell": {"a": 7.855, "c": 13.516}, "sites": [["Ba", "4a", 0, 0, 0.25], ["Ce", "8h", 0.1624, 0.6624, 0], ["Ni", "4b", 0, 0.5, 0.25], ["S", "4c", 0, 0, 0], ["S", "16l", 0.1455, 0.6455, 0.3645]], "relaxed_in": "r²SCAN", "before_relaxation": {"source": "a calculated one from the Alexandria database", "space_group": "I4/mcm", "cell": {"a": 7.747, "c": 13.228}, "sites": [["Ba", "4a", 0, 0, 0.25], ["Ce", "8h", 0.163, 0.663, 0], ["Ni", "4b", 0, 0.5, 0.25], ["S", "4c", 0, 0, 0], ["S", "16l", 0.1467, 0.6467, 0.3668]]}}, "notes_on_the_results": {"notes": ["Through its 10 S, Ba shares faces with 8 Ce, edges with 4 Ba and 4 Ni, and corners with 2 Ba and 8 Ce. Through its 8 S, Ce shares faces with 4 Ba and 5 Ce, edges with 2 Ni, and corners with 4 Ba, 2 Ce and 2 Ni. Through its 4 S, Ni shares edges with 4 Ba and 4 Ce, and corners with 4 Ce.", "The formation energy is relative to bcc Ba, fcc Ce, ferromagnetic fcc Ni and orthorhombic S₈.", "In its magnetic order, a distortion strains the crystal by up to 0.6% and shifts atoms by up to 0.07 Å, which is averaged out in the structure that is given. Before that averaging, Ce has 8 S at 2.81 to 3.05 Å."]}, "run_times": {"relaxation_and_ground_state": ["The learned potential PET-OMat, first guess at the structure, which DFT may not use (18 atoms): 7 s on 4 vCPUs (Intel Xeon).", "r²SCAN single point, 2 runs (18 atoms, spin-polarised): 74 s (3×3×3 k-mesh) and 82 s (75 k-points, light settings) on 4 vCPUs (Intel Xeon).", "r²SCAN single point, 23 runs (spin-polarised): from 34 s (18 atoms, 128 k-points, light settings) to 26 min (18 atoms, 256 k-points) on 16 vCPUs, summing to 1.7 h.", "r²SCAN single point, 2 runs (36 atoms, spin-polarised): 11 min (64 k-points, light settings) and 15 min (128 k-points) on 32 vCPUs.", "r²SCAN relaxation, 3 runs (spin-polarised): from 5.0 min (18 atoms, 5×5×5 k-mesh, 9 steps) to 14 min (36 atoms, 36 k-points, 4 steps) on 16 vCPUs, summing to 28 min.", "r²SCAN relaxation, 3 runs (spin-polarised): from 29 min (18 atoms, 256 k-points, 8 steps) to 48 min (36 atoms, 36 k-points, 7 steps) on 32 vCPUs, summing to 2.0 h.", "r²SCAN single point (18 atoms, 5×5×5 k-mesh, light settings): 25 s on 4 vCPUs (Intel Xeon).", "r²SCAN single point, 4 runs (spin-polarised, light settings): from 73 s (18 atoms, 75 k-points) to 3.2 min (36 atoms, 64 k-points) on 16 vCPUs, summing to 7.0 min.", "r²SCAN relaxation, with its SCF unconverged, 4 runs (spin-polarised): from 4.2 min (36 atoms, 36 k-points) to 24 min (18 atoms, 256 k-points) on 16 vCPUs, summing to 40 min.", "r²SCAN single point, with its SCF unconverged (36 atoms, 128 k-points, spin-polarised): 6.8 min on 16 vCPUs (AMD EPYC).", "r²SCAN relaxation, 2 runs (36 atoms, spin-polarised): 2.1 min (120 k-points, 2 steps) and 2.5 min (60 k-points, 7 steps) on 16 vCPUs (Intel Xeon).", "r²SCAN single point with band energies, with its SCF unconverged, 3 runs (36 atoms, 128 k-points, spin-polarised): from 13 min (bands at 31 k-points) to 15 min (bands at 85 k-points) on 16 vCPUs (Intel Xeon), summing to 43 min.", "r²SCAN single point with band energies, 3 runs (36 atoms, 128 k-points, spin-polarised): from 12 min (bands at 85 k-points) to 32 min (bands at 15 k-points) on 32 vCPUs, summing to 69 min.", "Together these used 177 vCPU-hours."]}}